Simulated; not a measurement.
{"formula": "Cu2GaAlS4", "space_group": "I-4", "property": "band gap", "method": {"name": "HSE06, without phonons or spin–orbit coupling, but for the values that name the coupling", "program": "dft", "known_error": "In our tests on 80 compounds of Cu or Ag, HSE06 missed the measured gap by 0.35 eV on average, and was usually too narrow."}, "values": {"band_gap_eV": 2.61, "gap_type": "direct", "valence_top_at": "Γ", "conduction_bottom_at": "Γ", "least_direct_gap_eV": 2.61, "band_gap_with_spin_orbit_eV": 2.6}, "structure": {"cell": {"a": 5.308, "c": 10.49}, "sites": [["Cu", "2a", 0, 0, 0], ["Cu", "2c", 0, 0.5, 0.25], ["Ga", "2b", 0, 0, 0.5], ["Al", "2d", 0, 0.5, 0.75], ["S", "8g", 0.2465, 0.252, 0.626]], "relaxed_in": "r²SCAN", "starting_structure": "a calculated one from the Materials Project"}, "ground_state": {"method": "r²SCAN", "program": "dft", "energy_above_hull_meV_per_atom": 1, "band_gap_eV": 1.71, "magnetic_order": "none"}, "notes_on_the_results": {"notes": ["The gap with spin–orbit coupling is HSE06's, less the 0.01 eV that the coupling takes from the gap in r²SCAN on this structure."]}, "run_times": {"this_property": ["HSE06 single point with band energies (8 atoms, 75 k-points, bands at 1 k-point): 25 s on 16 vCPUs (AMD EPYC).", "r²SCAN+SOC single point with band energies (8 atoms, 75 k-points, with a search for the band edges): 33 s on 16 vCPUs (AMD EPYC).", "Together these used 15 vCPU-minutes.", "Of these, the runs added for a study of the band edges with spin–orbit coupling used 8.8 vCPU-minutes."]}}